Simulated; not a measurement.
{"formula": "KTlCuBr4", "space_group": "P-1", "property": "magnetic ground state among collinear orders", "method": {"name": "r²SCAN+U+rVV10 (U = 3 eV on Cu)", "program": "dft", "known_error": "It can choose the wrong order, or give one to a crystal that really has none, and on three antiferromagnets of divalent Cu in our tests, r²SCAN with a U made the strongest coupling 1.3 to 1.9 times the measured one. Its competing phases and elements may have used any of our builds. Put on one zero, their energies agreed within 0.13 meV per atom in nine of ten, but about one magnetic run in fifty ended in another state."}, "notes": ["The moments are spins alone, and a site's is that within a sphere whose radius is about 0.4 of its atom's shortest bond.", "A label such as Br2 counts that element's sites, in the structure's order.", "The values with spin–orbit coupling rest on a further run, with no atom moved and the spins started along c. All the others leave it out.", "In our tests on five chlorides and bromides, the gap in r²SCAN with a U was up to 1.5 eV too narrow.", "Where Cu is beyond divalent, the gap and the moments can be false: r²SCAN with a U gave both to LaCuO₃, whose films are paramagnetic metals (Wang et al., arXiv:2504.07369, 2025).", "With a U, an order of the d orbitals can distort a crystal far more than it really does."], "caution": "Some of these results are doubtful; see the notes after them.", "structure": {"cell": {"a": 6.851, "b": 7.243, "c": 9.091, "alpha": 108.1, "beta": 91.92, "gamma": 90.09}, "sites": [["K", "2i", 0.236, 0.2252, 0.0434], ["Tl", "2i", 0.265, 0.3019, 0.5844], ["Cu", "2i", 0.2514, 0.7969, 0.214], ["Br", "2i", 0.0036, 0.978, 0.7107], ["Br", "2i", 0.214, 0.577, 0.3617], ["Br", "2i", 0.2633, 0.6193, 0.9409], ["Br", "2i", 0.4944, 0.9715, 0.7388]], "relaxed_in": "r²SCAN+U+rVV10 (U = 3 eV on Cu)", "starting_structure": "a calculated one from the Alexandria database"}, "values": {"magnetic_order": "antiferromagnetic", "kind_of_order_is_decided_in_this_method": true, "net_moment_μB_per_formula_unit": 0.0, "site_moments_μB": {"Cu": [0.43, -0.43], "Br2": [0.04, -0.04], "Br3": [0.04, -0.04], "Br4": [0.09, -0.09], "Br1": [0.09, -0.09]}, "with_spin_orbit": {"sizes_of_spin_moments_μB": {"Cu": 0.42}}, "without_it_on_the_same_k_points": {"sizes_of_spin_moments_μB": {"Cu": 0.43}}, "list_of_orders_from_another_structure_or_filling": [{"order": "the ground state's order (spins opposed in half of the Cu–Cu pairs at 5.84 Å, half at 6.25 Å, half at 6.53 Å and none at 7.21 Å)", "energy_meV_per_magnetic_atom": -30}, {"order": "spins opposed in half of the Cu–Cu pairs at 5.84 Å, half at 6.25 Å, half at 6.53 Å and all at 7.21 Å", "energy_meV_per_magnetic_atom": -30}, {"order": "parallel spins", "energy_meV_per_magnetic_atom": 0}, {"order": "spins opposed in none of the Cu–Cu pairs at 5.84 Å, none at 6.25 Å, all at 6.53 Å and all at 7.21 Å", "energy_meV_per_magnetic_atom": 0.2}, {"order": "spins opposed in all of the Cu–Cu pairs at 5.84 Å, none at 6.25 Å, none at 6.53 Å and all at 7.21 Å", "energy_meV_per_magnetic_atom": 0.3}]}, "ground_state": {"method": "r²SCAN+U+rVV10", "program": "dft", "energy_above_hull_meV_per_atom": 35}, "notes_on_the_results": {"notes": ["By their coarse meshes of k-points, the list's energies can be several meV off.", "The runs in the list of orders had another structure, spin state or filling of the orbitals than the ground state, so their energies don't measure the coupling of its spins.", "The crystal's relaxation began in space group P2_1/m with 14 atoms in the primitive cell, and didn't keep that symmetry.", "Spins are opposed in all of the Cu–Cu pairs at 5.84 Å and in none at 5.98 Å. The spins form alternating (101) layers, 5.3 Å apart.", "This is the lowest state found from 11 collinear starts. The list's distances and energies, per Cu, are from rougher runs with fewer k-points, on the structure to which parallel spins first relaxed. With the two compared states relaxed and with the full k-points, this state lies 21 meV per Cu below parallel spins. The list leaves out further states, from +0.4 up.", "Parallel spins gain 26 meV per Cu by a distortion that changes the crystal's symmetry, to which an opposed order led, and the comparison allows for that.", "The electrons with a U may settle in several states, and this is the lowest that a search found in this cell. The orbitals with a U have less symmetry than the starting structure, and the atoms were free to follow.", "The ground state's band edges weren't searched for again with spin–orbit coupling, so its gap with that may be too wide."]}}